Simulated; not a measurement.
{"series": "Core levels of the products of the adsorption of AlMe3 on the metals, nitrides and oxides that meet in selective deposition", "what_changes": "the surface", "about": "These values are gathered from the members' own records, and the series may have further members that aren't given here. A pair of members is compared in the methods that have both. The methods disagree on it if two put it in opposite orders, each by more than any stated margin, and it's otherwise too close to tell if one is within that margin. Signs are counted likewise. A percentage is null where the mean size is within the margin. Agreement between methods doesn't show that they're right.", "quantities": [{"quantity": "Al 2p3/2 binding energy from the Fermi level, in eV", "methods_and_checks": ["Plane-wave PAW DFT in VASP 6.6.1, as the difference of total energies with and without a core hole, corrected on a surface for the hole's periodic images. Each functional takes the same structure, which r²SCAN+rVV10 in our DFT code relaxed, mostly from a learned potential's proposal. Each element's binding energies are tied to one measured line, so the functionals' agreement on their size shows little, and it's their changes between members that test them. The runs have a frozen core, and on our test molecules r²SCAN's 2p shifts of Al, Si, P and S were on average 6 to 7% larger than all-electron PySCF's, by up to 0.6 eV, and some metals' were off by as large a share or more. A small shift whose initial- and final-state parts nearly cancel can be off by a larger one. A member with unlike atoms of an element gives the sort that its note names. Unless the quantity names an element, that atom can be of another element from one member to the next, as the one that binds comes first. Outside metals each face has its own zero, its vacuum level, so a change of binding energy between faces includes that of their potentials, and spectra wouldn't show it as it stands. Members can differ in their site and coverage, and their own records have the known errors."], "members": [{"member": "bare Co(0001)", "note": "2p3/2 of Al in CH3Al, bonded to C, and to 3 Co of the surface; its own record has a doubt; its sort is unchecked against measurements", "r²SCAN": 72.51, "RPBE": 72.49, "PBEsol": 72.53}, {"member": "bare Ru(0001)", "note": "2p3/2 of Al in CH3Al, bonded to C, and to 3 Ru of the surface; its sort is unchecked against measurements", "r²SCAN": 72.16, "RPBE": 72.24, "PBEsol": 72.28}, {"member": "Ru(0001), with a quarter layer of O in hcp hollows (2×2)", "note": "2p3/2 of Al in C2H6Al, bonded to 2 C, and to O and 2 Ru of the surface; its sort is unchecked against measurements", "r²SCAN": 72.85, "RPBE": 72.89, "PBEsol": 72.82}, {"member": "Mo(110), with half a layer of O in threefold hollows (2×1)", "note": "2p3/2 of Al in C2H6Al, bonded to 2 C, and to 2 O of the surface; its sort is unchecked against measurements", "r²SCAN": 73.18, "RPBE": 73.21, "PBEsol": 73.09}, {"member": "bare W(110)", "note": "2p3/2 of Al in CH3Al, bonded to C, and to 4 W of the surface; its sort is unchecked against measurements", "r²SCAN": 71.83, "RPBE": 71.94, "PBEsol": 71.99}], "agreement": {"margin": 0.1, "all methods": {"on_each_member's_sign": {"agree": 5, "disagree": 0}, "on_each_pair's_order": {"agree": 10, "disagree": 0}}, "RPBE against r²SCAN": {"on_each_member's_sign": {"agree": 5, "disagree": 0}, "on_each_pair's_order": {"agree": 10, "disagree": 0}, "mean_difference": 0.048, "mean_absolute_difference_as_percent_of_the_mean_size": 0.1, "mean_absolute_difference_in_changes_between_members_as_percent_of_their_mean_size": 9.1}, "PBEsol against r²SCAN": {"on_each_member's_sign": {"agree": 5, "disagree": 0}, "on_each_pair's_order": {"agree": 10, "disagree": 0}, "mean_difference": 0.036, "mean_absolute_difference_as_percent_of_the_mean_size": 0.1, "mean_absolute_difference_in_changes_between_members_as_percent_of_their_mean_size": 19.2}}}, {"quantity": "shift from free AlMe3's Al bonded to 3 C, in eV", "methods_and_checks": ["Plane-wave PAW DFT in VASP 6.6.1, as the difference of total energies with and without a core hole, corrected on a surface for the hole's periodic images. Each functional takes the same structure, which r²SCAN+rVV10 in our DFT code relaxed, mostly from a learned potential's proposal. Each element's binding energies are tied to one measured line, so the functionals' agreement on their size shows little, and it's their changes between members that test them. The runs have a frozen core, and on our test molecules r²SCAN's 2p shifts of Al, Si, P and S were on average 6 to 7% larger than all-electron PySCF's, by up to 0.6 eV, and some metals' were off by as large a share or more. A small shift whose initial- and final-state parts nearly cancel can be off by a larger one. A member with unlike atoms of an element gives the sort that its note names. Unless the quantity names an element, that atom can be of another element from one member to the next, as the one that binds comes first. Outside metals each face has its own zero, its vacuum level, so a change of binding energy between faces includes that of their potentials, and spectra wouldn't show it as it stands. Members can differ in their site and coverage, and their own records have the known errors."], "members": [{"member": "bare Co(0001)", "note": "2p3/2 of Al in CH3Al, bonded to C, and to 3 Co of the surface; counted from free AlMe3's Al bonded to 3 C; its own record has a doubt; its sort is unchecked against measurements", "r²SCAN": -1.82, "RPBE": -2.01, "PBEsol": -1.69}, {"member": "bare Ru(0001)", "note": "2p3/2 of Al in CH3Al, bonded to C, and to 3 Ru of the surface; counted from free AlMe3's Al bonded to 3 C; its sort is unchecked against measurements", "r²SCAN": -2.13, "RPBE": -2.17, "PBEsol": -1.86}, {"member": "Ru(0001), with a quarter layer of O in hcp hollows (2×2)", "note": "2p3/2 of Al in C2H6Al, bonded to 2 C, and to O and 2 Ru of the surface; counted from free AlMe3's Al bonded to 3 C; its sort is unchecked against measurements", "r²SCAN": -1.28, "RPBE": -1.37, "PBEsol": -1.19}, {"member": "Mo(110), with half a layer of O in threefold hollows (2×1)", "note": "2p3/2 of Al in C2H6Al, bonded to 2 C, and to 2 O of the surface; counted from free AlMe3's Al bonded to 3 C; its sort is unchecked against measurements", "r²SCAN": -1.06, "RPBE": -1.17, "PBEsol": -1.08}, {"member": "bare W(110)", "note": "2p3/2 of Al in CH3Al, bonded to C, and to 4 W of the surface; counted from free AlMe3's Al bonded to 3 C; its sort is unchecked against measurements", "r²SCAN": -2.59, "RPBE": -2.66, "PBEsol": -2.41}, {"member": "amorphous SiO₂ with 4.1 OH per nm²", "note": "2p3/2 of Al in C2H6Al, bonded to 2 C, and to 2 O of the surface; counted from free AlMe3's Al bonded to 3 C; its sort is unchecked against measurements", "r²SCAN": -0.24, "HSE06": -0.24, "PBEsol": -0.36}, {"member": "amorphous SiO₂ with 4.1 Si–CH₃ per nm²", "note": "2p3/2 of Al in C2H6Al, bonded to 2 C, and to O of the surface; counted from free AlMe3's Al bonded to 3 C; its sort is unchecked against measurements", "r²SCAN": -0.11, "HSE06": -0.08, "PBEsol": -0.2}], "agreement": {"margin": 0.1, "all methods": {"on_each_member's_sign": {"agree": 6, "disagree": 0, "too_close_to_tell": 1}, "on_each_pair's_order": {"agree": 21, "disagree": 0}}, "PBEsol against r²SCAN": {"on_each_member's_sign": {"agree": 7, "disagree": 0}, "on_each_pair's_order": {"agree": 21, "disagree": 0}, "mean_difference": 0.0629, "mean_absolute_difference_as_percent_of_the_mean_size": 9.8, "mean_absolute_difference_in_changes_between_members_as_percent_of_their_mean_size": 15.5}, "RPBE against r²SCAN": {"on_each_member's_sign": {"agree": 5, "disagree": 0}, "on_each_pair's_order": {"agree": 10, "disagree": 0}, "mean_difference": -0.1, "mean_absolute_difference_as_percent_of_the_mean_size": 5.6, "mean_absolute_difference_in_changes_between_members_as_percent_of_their_mean_size": 8.7}, "HSE06 against r²SCAN": {"on_each_member's_sign": {"agree": 1, "disagree": 0, "too_close_to_tell": 1}, "on_each_pair's_order": {"agree": 1, "disagree": 0}, "mean_difference": 0.015, "mean_absolute_difference_as_percent_of_the_mean_size": 8.6, "mean_absolute_difference_in_changes_between_members_as_percent_of_their_mean_size": 23.1}}}, {"quantity": "C 1s binding energy from the Fermi level, in eV", "methods_and_checks": ["Plane-wave PAW DFT in VASP 6.6.1, as the difference of total energies with and without a core hole, corrected on a surface for the hole's periodic images. Each functional takes the same structure, which r²SCAN+rVV10 in our DFT code relaxed, mostly from a learned potential's proposal. Each element's binding energies are tied to one measured line, so the functionals' agreement on their size shows little, and it's their changes between members that test them. The runs have a frozen core, and on our test molecules r²SCAN's 2p shifts of Al, Si, P and S were on average 6 to 7% larger than all-electron PySCF's, by up to 0.6 eV, and some metals' were off by as large a share or more. A small shift whose initial- and final-state parts nearly cancel can be off by a larger one. A member with unlike atoms of an element gives the sort that its note names. Unless the quantity names an element, that atom can be of another element from one member to the next, as the one that binds comes first. Outside metals each face has its own zero, its vacuum level, so a change of binding energy between faces includes that of their potentials, and spectra wouldn't show it as it stands. Members can differ in their site and coverage, and their own records have the known errors."], "members": [{"member": "bare Co(0001)", "note": "1s of C in CH3, bonded to 3 H, and to 3 Co of the surface; its own record has a doubt; its sort is unchecked against measurements", "r²SCAN": 283.88, "RPBE": 283.96, "PBEsol": 284.01}, {"member": "bare Ru(0001)", "note": "1s of C in CH3, bonded to 3 H, and to 3 Ru of the surface; its sort is unchecked against measurements", "r²SCAN": 284.18, "RPBE": 284.25, "PBEsol": 284.3}, {"member": "Ru(0001), with a quarter layer of O in hcp hollows (2×2)", "note": "1s of C in CH3, bonded to 3 H, and to 3 Ru of the surface; its sort is unchecked against measurements", "r²SCAN": 283.84, "RPBE": 283.93, "PBEsol": 284.0}, {"member": "Mo(110), with half a layer of O in threefold hollows (2×1)", "note": "1s of C in CH3, bonded to 3 H, and to 3 Mo of the surface; its sort is unchecked against measurements", "r²SCAN": 283.71, "RPBE": 283.8, "PBEsol": 283.86}, {"member": "bare W(110)", "note": "1s of C in CH3, bonded to 3 H, and to 3 W of the surface; its sort is unchecked against measurements", "r²SCAN": 284.35, "RPBE": 284.42, "PBEsol": 284.47}], "agreement": {"margin": 0.1, "all methods": {"on_each_member's_sign": {"agree": 5, "disagree": 0}, "on_each_pair's_order": {"agree": 9, "disagree": 0, "too_close_to_tell": 1}}, "RPBE against r²SCAN": {"on_each_member's_sign": {"agree": 5, "disagree": 0}, "on_each_pair's_order": {"agree": 9, "disagree": 0, "too_close_to_tell": 1}, "mean_difference": 0.08, "mean_absolute_difference_as_percent_of_the_mean_size": 0.0, "mean_absolute_difference_in_changes_between_members_as_percent_of_their_mean_size": 3.7}, "PBEsol against r²SCAN": {"on_each_member's_sign": {"agree": 5, "disagree": 0}, "on_each_pair's_order": {"agree": 9, "disagree": 0, "too_close_to_tell": 1}, "mean_difference": 0.136, "mean_absolute_difference_as_percent_of_the_mean_size": 0.0, "mean_absolute_difference_in_changes_between_members_as_percent_of_their_mean_size": 6.8}}}, {"quantity": "shift from free AlMe3's C bonded to 3 H and Al, in eV", "methods_and_checks": ["Plane-wave PAW DFT in VASP 6.6.1, as the difference of total energies with and without a core hole, corrected on a surface for the hole's periodic images. Each functional takes the same structure, which r²SCAN+rVV10 in our DFT code relaxed, mostly from a learned potential's proposal. Each element's binding energies are tied to one measured line, so the functionals' agreement on their size shows little, and it's their changes between members that test them. The runs have a frozen core, and on our test molecules r²SCAN's 2p shifts of Al, Si, P and S were on average 6 to 7% larger than all-electron PySCF's, by up to 0.6 eV, and some metals' were off by as large a share or more. A small shift whose initial- and final-state parts nearly cancel can be off by a larger one. A member with unlike atoms of an element gives the sort that its note names. Unless the quantity names an element, that atom can be of another element from one member to the next, as the one that binds comes first. Outside metals each face has its own zero, its vacuum level, so a change of binding energy between faces includes that of their potentials, and spectra wouldn't show it as it stands. Members can differ in their site and coverage, and their own records have the known errors."], "members": [{"member": "bare Co(0001)", "note": "1s of C in CH3, bonded to 3 H, and to 3 Co of the surface; counted from free AlMe3's C bonded to 3 H and Al; its own record has a doubt; its sort is unchecked against measurements", "r²SCAN": -0.56, "RPBE": -0.7, "PBEsol": -0.43}, {"member": "bare Ru(0001)", "note": "1s of C in CH3, bonded to 3 H, and to 3 Ru of the surface; counted from free AlMe3's C bonded to 3 H and Al; its sort is unchecked against measurements", "r²SCAN": -0.23, "RPBE": -0.32, "PBEsol": -0.07}, {"member": "Ru(0001), with a quarter layer of O in hcp hollows (2×2)", "note": "1s of C in CH3, bonded to 3 H, and to 3 Ru of the surface; counted from free AlMe3's C bonded to 3 H and Al; its sort is unchecked against measurements", "r²SCAN": -0.4, "RPBE": -0.49, "PBEsol": -0.24}, {"member": "Mo(110), with half a layer of O in threefold hollows (2×1)", "note": "1s of C in CH3, bonded to 3 H, and to 3 Mo of the surface; counted from free AlMe3's C bonded to 3 H and Al; its sort is unchecked against measurements", "r²SCAN": -0.65, "RPBE": -0.74, "PBEsol": -0.52}, {"member": "bare W(110)", "note": "1s of C in CH3, bonded to 3 H, and to 3 W of the surface; counted from free AlMe3's C bonded to 3 H and Al; its sort is unchecked against measurements", "r²SCAN": -0.18, "RPBE": -0.34, "PBEsol": -0.16}, {"member": "amorphous SiO₂ with 4.1 OH per nm²", "note": "1s of C in CH3, bonded to 3 H, and to Si of the surface; counted from free AlMe3's C bonded to 3 H and Al; its sort is unchecked against measurements", "r²SCAN": 1.11, "HSE06": 1.14, "PBEsol": 1.05}, {"member": "amorphous SiO₂ with 4.1 Si–CH₃ per nm²", "note": "1s of C in CH3, bonded to 3 H, and to Si of the surface; counted from free AlMe3's C bonded to 3 H and Al; its sort is unchecked against measurements", "r²SCAN": -0.17, "HSE06": -0.16, "PBEsol": -0.27}], "agreement": {"margin": 0.1, "all methods": {"on_each_member's_sign": {"agree": 6, "disagree": 0, "too_close_to_tell": 1}, "on_each_pair's_order": {"agree": 15, "disagree": 0, "too_close_to_tell": 6}}, "PBEsol against r²SCAN": {"on_each_member's_sign": {"agree": 6, "disagree": 0, "too_close_to_tell": 1}, "on_each_pair's_order": {"agree": 15, "disagree": 0, "too_close_to_tell": 6}, "mean_difference": 0.0629, "mean_absolute_difference_as_percent_of_the_mean_size": 23.0, "mean_absolute_difference_in_changes_between_members_as_percent_of_their_mean_size": 21.2}, "RPBE against r²SCAN": {"on_each_member's_sign": {"agree": 5, "disagree": 0}, "on_each_pair's_order": {"agree": 8, "disagree": 0, "too_close_to_tell": 2}, "mean_difference": -0.114, "mean_absolute_difference_as_percent_of_the_mean_size": 28.2, "mean_absolute_difference_in_changes_between_members_as_percent_of_their_mean_size": 15.0}, "HSE06 against r²SCAN": {"on_each_member's_sign": {"agree": 2, "disagree": 0}, "on_each_pair's_order": {"agree": 1, "disagree": 0}, "mean_difference": 0.02, "mean_absolute_difference_as_percent_of_the_mean_size": 3.1, "mean_absolute_difference_in_changes_between_members_as_percent_of_their_mean_size": 1.6}}}, {"quantity": "shift from the substrate's own line, of a surface atom that the species has changed, in eV", "methods_and_checks": ["Plane-wave PAW DFT in VASP 6.6.1, as the difference of total energies with and without a core hole, corrected on a surface for the hole's periodic images. Each functional takes the same structure, which r²SCAN+rVV10 in our DFT code relaxed, mostly from a learned potential's proposal. Each element's binding energies are tied to one measured line, so the functionals' agreement on their size shows little, and it's their changes between members that test them. The runs have a frozen core, and on our test molecules r²SCAN's 2p shifts of Al, Si, P and S were on average 6 to 7% larger than all-electron PySCF's, by up to 0.6 eV, and some metals' were off by as large a share or more. A small shift whose initial- and final-state parts nearly cancel can be off by a larger one. A member with unlike atoms of an element gives the sort that its note names. Unless the quantity names an element, that atom can be of another element from one member to the next, as the one that binds comes first. Outside metals each face has its own zero, its vacuum level, so a change of binding energy between faces includes that of their potentials, and spectra wouldn't show it as it stands. Members can differ in their site and coverage, and their own records have the known errors."], "members": [{"member": "bare Co(0001)", "note": "2p3/2 of surface Co bonded to 9 Co, and to C of the species; its own record has a doubt; its sort is unchecked against measurements", "r²SCAN": -0.05, "RPBE": -0.1, "PBEsol": -0.1}, {"member": "bare Ru(0001)", "note": "3d5/2 of surface Ru bonded to 9 Ru, and to C of the species; its sort is unchecked against measurements", "r²SCAN": -0.26, "RPBE": -0.25, "PBEsol": -0.23}, {"member": "Ru(0001), with a quarter layer of O in hcp hollows (2×2)", "note": "3d5/2 of surface Ru bonded to O and 9 Ru, and to C of the species; its sort is unchecked against measurements", "r²SCAN": 0.11, "RPBE": 0.1, "PBEsol": 0.1}, {"member": "Mo(110), with half a layer of O in threefold hollows (2×1)", "note": "3d5/2 of surface Mo bonded to O and 10 Mo, and to C of the species; its sort is unchecked against measurements", "r²SCAN": 0.26, "RPBE": 0.22, "PBEsol": 0.21}, {"member": "bare W(110)", "note": "4f7/2 of surface W bonded to 10 W, and to C of the species; its sort is unchecked against measurements", "r²SCAN": -0.18, "RPBE": -0.18, "PBEsol": -0.17}, {"member": "amorphous SiO₂ with 4.1 OH per nm²", "note": "1s of surface O bonded to Si, and to Al of the species; its sort is unchecked against measurements", "r²SCAN": -1.6, "HSE06": -1.61, "PBEsol": -1.55}, {"member": "amorphous SiO₂ with 4.1 Si–CH₃ per nm²", "note": "2p3/2 of surface Si bonded to 2 O and C, and to C of the species; its sort is unchecked against measurements", "r²SCAN": -1.28, "HSE06": -1.27, "PBEsol": -1.17}], "agreement": {"margin": 0.1, "all methods": {"on_each_member's_sign": {"agree": 5, "disagree": 0, "too_close_to_tell": 2}, "on_each_pair's_order": {"agree": 19, "disagree": 0, "too_close_to_tell": 2}}, "PBEsol against r²SCAN": {"on_each_member's_sign": {"agree": 5, "disagree": 0, "too_close_to_tell": 2}, "on_each_pair's_order": {"agree": 19, "disagree": 0, "too_close_to_tell": 2}, "mean_difference": 0.0129, "mean_absolute_difference_as_percent_of_the_mean_size": 8.3, "mean_absolute_difference_in_changes_between_members_as_percent_of_their_mean_size": 8.4}, "RPBE against r²SCAN": {"on_each_member's_sign": {"agree": 3, "disagree": 0, "too_close_to_tell": 2}, "on_each_pair's_order": {"agree": 8, "disagree": 0, "too_close_to_tell": 2}, "mean_difference": -0.018, "mean_absolute_difference_as_percent_of_the_mean_size": 12.8, "mean_absolute_difference_in_changes_between_members_as_percent_of_their_mean_size": 12.0}, "HSE06 against r²SCAN": {"on_each_member's_sign": {"agree": 2, "disagree": 0}, "on_each_pair's_order": {"agree": 1, "disagree": 0}, "mean_difference": 0.0, "mean_absolute_difference_as_percent_of_the_mean_size": 0.7, "mean_absolute_difference_in_changes_between_members_as_percent_of_their_mean_size": 6.3}}}, {"quantity": "Al 2p3/2 binding energy from the clean face's vacuum level, in eV", "methods_and_checks": ["Plane-wave PAW DFT in VASP 6.6.1, as the difference of total energies with and without a core hole, corrected on a surface for the hole's periodic images. Each functional takes the same structure, which r²SCAN+rVV10 in our DFT code relaxed, mostly from a learned potential's proposal. Each element's binding energies are tied to one measured line, so the functionals' agreement on their size shows little, and it's their changes between members that test them. The runs have a frozen core, and on our test molecules r²SCAN's 2p shifts of Al, Si, P and S were on average 6 to 7% larger than all-electron PySCF's, by up to 0.6 eV, and some metals' were off by as large a share or more. A small shift whose initial- and final-state parts nearly cancel can be off by a larger one. A member with unlike atoms of an element gives the sort that its note names. Unless the quantity names an element, that atom can be of another element from one member to the next, as the one that binds comes first. Outside metals each face has its own zero, its vacuum level, so a change of binding energy between faces includes that of their potentials, and spectra wouldn't show it as it stands. Members can differ in their site and coverage, and their own records have the known errors."], "members": [{"member": "amorphous SiO₂ with 4.1 OH per nm²", "note": "2p3/2 of Al in C2H6Al, bonded to 2 C, and to 2 O of the surface; its sort is unchecked against measurements", "r²SCAN": 79.1, "HSE06": 79.07, "PBEsol": 78.96}, {"member": "amorphous SiO₂ with 4.1 Si–CH₃ per nm²", "note": "2p3/2 of Al in C2H6Al, bonded to 2 C, and to O of the surface; its sort is unchecked against measurements", "r²SCAN": 79.23, "HSE06": 79.23, "PBEsol": 79.11}], "agreement": {"margin": 0.1, "all methods": {"on_each_member's_sign": {"agree": 2, "disagree": 0}, "on_each_pair's_order": {"agree": 1, "disagree": 0}}, "HSE06 against r²SCAN": {"on_each_member's_sign": {"agree": 2, "disagree": 0}, "on_each_pair's_order": {"agree": 1, "disagree": 0}, "mean_difference": -0.015, "mean_absolute_difference_as_percent_of_the_mean_size": 0.0, "mean_absolute_difference_in_changes_between_members_as_percent_of_their_mean_size": 23.1}, "PBEsol against r²SCAN": {"on_each_member's_sign": {"agree": 2, "disagree": 0}, "on_each_pair's_order": {"agree": 1, "disagree": 0}, "mean_difference": -0.13, "mean_absolute_difference_as_percent_of_the_mean_size": 0.2, "mean_absolute_difference_in_changes_between_members_as_percent_of_their_mean_size": 15.4}}}, {"quantity": "C 1s binding energy from the clean face's vacuum level, in eV", "methods_and_checks": ["Plane-wave PAW DFT in VASP 6.6.1, as the difference of total energies with and without a core hole, corrected on a surface for the hole's periodic images. Each functional takes the same structure, which r²SCAN+rVV10 in our DFT code relaxed, mostly from a learned potential's proposal. Each element's binding energies are tied to one measured line, so the functionals' agreement on their size shows little, and it's their changes between members that test them. The runs have a frozen core, and on our test molecules r²SCAN's 2p shifts of Al, Si, P and S were on average 6 to 7% larger than all-electron PySCF's, by up to 0.6 eV, and some metals' were off by as large a share or more. A small shift whose initial- and final-state parts nearly cancel can be off by a larger one. A member with unlike atoms of an element gives the sort that its note names. Unless the quantity names an element, that atom can be of another element from one member to the next, as the one that binds comes first. Outside metals each face has its own zero, its vacuum level, so a change of binding energy between faces includes that of their potentials, and spectra wouldn't show it as it stands. Members can differ in their site and coverage, and their own records have the known errors."], "members": [{"member": "amorphous SiO₂ with 4.1 OH per nm²", "note": "1s of C in CH3, bonded to 3 H, and to Si of the surface; its sort is unchecked against measurements", "r²SCAN": 290.57, "HSE06": 290.62, "PBEsol": 290.6}, {"member": "amorphous SiO₂ with 4.1 Si–CH₃ per nm²", "note": "1s of C in CH3, bonded to 3 H, and to Si of the surface; its sort is unchecked against measurements", "r²SCAN": 289.29, "HSE06": 289.32, "PBEsol": 289.27}], "agreement": {"margin": 0.1, "all methods": {"on_each_member's_sign": {"agree": 2, "disagree": 0}, "on_each_pair's_order": {"agree": 1, "disagree": 0}}, "HSE06 against r²SCAN": {"on_each_member's_sign": {"agree": 2, "disagree": 0}, "on_each_pair's_order": {"agree": 1, "disagree": 0}, "mean_difference": 0.04, "mean_absolute_difference_as_percent_of_the_mean_size": 0.0, "mean_absolute_difference_in_changes_between_members_as_percent_of_their_mean_size": 1.6}, "PBEsol against r²SCAN": {"on_each_member's_sign": {"agree": 2, "disagree": 0}, "on_each_pair's_order": {"agree": 1, "disagree": 0}, "mean_difference": 0.005, "mean_absolute_difference_as_percent_of_the_mean_size": 0.0, "mean_absolute_difference_in_changes_between_members_as_percent_of_their_mean_size": 3.9}}}]}